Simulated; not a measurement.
{"formula": "BaCuTiS3", "space_group": "Cmcm", "property": "lattice thermal conductivity", "of": {"temperature_K": 300}, "method": {"name": "the phonons' Boltzmann equation with three-phonon, four-phonon and isotope scattering but none by spins, and wave-like tunnelling between branches, on forces from r²SCAN", "program": "The DFT code, phono3py 4.13 and FourPhonon 1.3, with our own scripts for the force constants", "known_error": "In our test of r²SCAN near 300 K on 44 crystals that are bonded in three dimensions, it lay typically 13% above single crystals' measured values and 50% above polycrystals', and one in ten was off by a factor of 2. None of those was a metal or a magnet, or held hydrogen."}, "notes": ["The crystal is taken as perfectly ordered, and any mixing of its elements on one kind of site, as in a solid solution, would usually lower the conductivity, and greatly if their masses differ widely.", "The conductivity is a mean over directions, for the perfect lattice as it is at 0 K, whether or not that survives to this temperature.", "The force constants were fitted to the forces in 118 randomly displaced supercells, with Born charges found by perturbation theory with PBEsol+U, on the crystal as relaxed in that, with a U of 4 eV on Ti.", "The forces are those of the ferromagnetic state that was calculated, at 0 K. Heat that the spins carry is left out, and so is their scattering of phonons. That scattering would lower the lattice's part, above all where the spins are disordered. In our test at 300 K, MnF₂, MnO and MnTe, and NiO and Fe₂O₃ with a U, came out at 0.7 to 1.4 times their measured conductivities, but Cr₂O₃ at 3.4 times.", "The strongest bonds set the cubic forces' share, which says little of a loosely held atom.", "The carriers' medians are weighted by the heat that each mode carries, and that of the free path needn't be the product of the other two. These medians follow whichever modes still carry the heat, so more scattering can raise them.", "Branches are counted from the lowest at each wavevector.", "The phonons' mesh has 750 wavevectors, and a listed mode's share of the heat is that of all its equivalent wavevectors together. The modes nearest Γ also stand for the longer waves that the mesh misses, so their shares, and those of the lowest frequencies, depend on the mesh.", "Tunnelling between branches is in the conductivity, and is left out of the shares of the heat and of the medians.", "An element's sites are numbered in the order in which the structure lists them.", "The heat capacity and the diffusivity too are the vibrations' alone.", "Wavevectors q are in the reciprocal axes of the conventional cell.", "The remaining notes are on the crystal's structure and ground state.", "r²SCAN can choose the wrong magnetic order, or give one to a crystal that really has none."], "caution": "The crystal's structure or ground state is in some doubt; see the notes after the results.", "structure": {"cell": {"a": 3.868, "b": 13.357, "c": 9.533}, "sites": [["Ba", "4c", 0, 0.251, 0.25], ["Cu", "4c", 0, 0.5306, 0.25], ["Ti", "4a", 0, 0, 0], ["S", "4c", 0, 0.9366, 0.25], ["S", "8f", 0, 0.3767, 0.5497]], "relaxed_in": "r²SCAN", "starting_structure": "a calculated one from the Alexandria database"}, "values": {"conductivity_W_per_m_K": 3.1, "conductivity_by_axis_W_per_m_K": {"a": 3.9, "b": 2.6, "c": 2.9}, "isotopically_pure_conductivity_W_per_m_K": 3.2, "conductivity_in_100_nm_grains_W_per_m_K": 2.4, "conductivity_by_axis_within_one_100_nm_grain_W_per_m_K": {"a": 3.0, "b": 1.8, "c": 2.4}, "frequency_below_which_heat_is_carried_in_100_nm_grains_cm-1": {"50%": 70, "90%": 157}, "percent_of_heat_by_the_lowest_three_branches_in_100_nm_grains": 48, "lattice_thermal_diffusivity_mm2_per_s": 1.7, "isochoric_heat_capacity_MJ_per_m3_K": 1.87, "heat_carriers": {"median_free_path_nm": 21, "median_speed_km_per_s": 2.4, "median_lifetime_ps": 9.0, "percent_of_heat_capacity_that_carries_half_the_heat": 1.5}, "frequency_below_which_heat_is_carried_cm-1": {"50%": 59, "90%": 154}, "percent_of_heat_by_frequency_cm-1": {"0 to 40": 28, "40 to 60": 22, "60 to 80": 16, "80 to 100": 11, "100 to 120": 6, "120 to 140": 4, "140 to 160": 5, "160 to 180": 2, "180 to 200": 1, "over 200": 4}, "percent_of_heat_by_branch": {"1": 15, "2": 19, "3": 24, "4": 3, "5": 7, "6": 4, "7 to 36": 27}, "modes_that_carry_the_most_heat": [{"branch": 3, "at": "q = (0, 1/5, 0)", "equivalent_wavevectors": 2, "frequency_cm-1": 24, "speed_km_per_s": 4.7, "lifetime_ps": 75, "percent_of_heat": 3.6}, {"branch": 3, "at": "q = (1/15, 0, 0)", "equivalent_wavevectors": 2, "frequency_cm-1": 30, "speed_km_per_s": 5.0, "lifetime_ps": 38, "percent_of_heat": 2.5}, {"branch": 2, "at": "q = (1/15, 1/5, 0)", "equivalent_wavevectors": 4, "frequency_cm-1": 21, "speed_km_per_s": 2.7, "lifetime_ps": 77, "percent_of_heat": 2.5}, {"branch": 3, "at": "q = (1/15, 1/5, 0)", "equivalent_wavevectors": 4, "frequency_cm-1": 40, "speed_km_per_s": 5.0, "lifetime_ps": 16, "percent_of_heat": 1.9}, {"branch": 3, "at": "q = (1/15, 1/5, 1/5)", "equivalent_wavevectors": 8, "frequency_cm-1": 50, "speed_km_per_s": 4.2, "lifetime_ps": 11, "percent_of_heat": 1.8}, {"branch": 3, "at": "q = (0, 0, 1/5)", "equivalent_wavevectors": 2, "frequency_cm-1": 38, "speed_km_per_s": 4.8, "lifetime_ps": 20, "percent_of_heat": 1.6}, {"branch": 3, "at": "q = (1/15, 0, 1/5)", "equivalent_wavevectors": 4, "frequency_cm-1": 45, "speed_km_per_s": 4.3, "lifetime_ps": 15, "percent_of_heat": 1.4}, {"branch": 3, "at": "q = (0, 1/5, 1/5)", "equivalent_wavevectors": 4, "frequency_cm-1": 42, "speed_km_per_s": 4.4, "lifetime_ps": 13, "percent_of_heat": 1.4}], "heat_capacity_weighted_anharmonic_linewidth_percent_of_frequency": 2.1, "cubic_forces_at_classical_thermal_displacements_percent_of_harmonic": 21, "four_phonon_percent_of_heat_carrying_phonons_scattering": 9, "tunnelling_percent_of_conductivity": 5}, "ground_state": {"method": "r²SCAN", "program": "dft", "energy_above_hull_meV_per_atom": 44, "magnetic_order": "ferromagnetic", "kind_of_order_is_decided_in_this_method": false}, "notes_on_the_results": {"notes": ["The conductivity would be 10% higher without four-phonon scattering, and 1% lower in the relaxation-time approximation.", "Our own correction for the longest sound waves, which phono3py's mesh samples poorly, gives 10% of the conductivity.", "The grains' walls are taken to scatter every phonon. The conductivity in grains includes 0.16 W/(m K) of tunnelling, which was calculated again with the walls' scattering added to the modes' widths. The values by axis within one grain include tunnelling.", "Tunnelling isn't calculated again for the mean values without four-phonon scattering and with one isotope of each element, but is held at 0.15 W/(m K).", "By the fitted force constants, the lowest optical mode at Γ is 66 cm⁻¹, moving the atoms mostly along a, with 68% of its kinetic energy on Ba and 24% on Cu; and the lowest mode of the waves that double the cell, at q = (0, 0, 1/2), is 44 cm⁻¹, moving the atoms mostly along b, with 49% of its kinetic energy on Ba, 23% on S (15% on S2) and 18% on Cu. A mode can be low because its atoms are heavy, so these shares needn't show which atom is held most loosely.", "A separate calculation of its harmonic spectrum, by frozen waves, found no imaginary mode at its own wavevectors.", "The remaining notes are on the crystal's structure and ground state.", "The magnetic order is undecided, since the lowest states are too close to rank with confidence.", "Without a U, the gap in r²SCAN of a compound with moments on an open d shell can be several times too narrow."]}, "run_times": {"this_property": ["Drawing of randomly displaced supercells: 1 s on 4 vCPUs (AMD EPYC).", "r²SCAN single point, 122 runs (spin-polarised): from 37 s (36 atoms, 3×3×3 k-mesh) to 4.0 min (60 atoms, 3×3×3 k-mesh) on 16 vCPUs (AMD EPYC), summing to 3.2 h.", "PBEsol+U single point, 5 runs (12 atoms, spin-polarised): from 9 s (24 k-points, light settings) to 33 s (160 k-points) on 4 vCPUs (AMD EPYC), summing to 79 s.", "PBEsol+U search for the lowest filling of the orbitals, 2 runs (12 atoms, 12 k-points, spin-polarised, light settings): 8 to 48 s each on 4 vCPUs (AMD EPYC).", "PBEsol+U relaxation (12 atoms, 48 k-points, spin-polarised, 6 steps): 34 s on 4 vCPUs (AMD EPYC).", "PBEsol+U single point with band energies (12 atoms, 160 k-points, bands at 83 k-points, spin-polarised): 19 s on 16 vCPUs (AMD EPYC).", "PBEsol+U single point with band energies, 2 runs (12 atoms, 160 k-points, spin-polarised): 31 s (bands at 10 k-points) and 35 s (bands at 29 k-points) on 4 vCPUs (AMD EPYC).", "PBEsol+U DFPT permittivity and Born charges with their ground state (12 atoms, 120 k-points, further k-points of its own for the field's response, spin-polarised): 1.7 min on 16 vCPUs (AMD EPYC).", "phono3py and FourPhonon, phonon Boltzmann transport with three-phonon scattering and randomly sampled four-phonon processes, after a fit of force constants to given forces (12 atoms, 750 three-phonon q-points): 3.7 min on 16 vCPUs (AMD EPYC).", "Together these used 53 vCPU-hours."]}}